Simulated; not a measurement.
{"formula": "Hf2FeNiBi2", "space_group": "I-42d", "property": "phonon spectrum", "method": {"name": "harmonic phonons by finite displacements in r²SCAN", "program": "The DFT code for the forces and phonopy 4.13 for the interpolation, with our own scripts for the force constants and sums", "known_error": "In our tests of r²SCAN on insulators without moments, the highest optical frequency at Γ, without any longitudinal shift, was typically 1.3% from the measured one (91 crystals) and the entropy at 298 K 1.2% (62), with nine in ten within about 6 and 4%, but one soft polar mode was 30% too low."}, "notes": ["The force constants are from frozen waves at 4 distinct wavevectors, on a superlattice that is at least 12 Å across.", "The LO–TO splitting is from Born charges and ε∞ found by perturbation theory with r²SCAN.", "The optical frequencies at Γ are without the shift of the longitudinal modes.", "The sums over the modes are given whether or not the crystal survives to each temperature, and leave out anharmonicity and thermal expansion.", "An instability between the calculated wavevectors could be missed, as could a weak one to a uniform strain.", "The Debye temperature is that of a Debye spectrum with the same mean frequency, and can lie far from the usual one, which rests on the sound waves.", "The dispersion's lines are in the reciprocal axes of the conventional cell, and run from Γ up to the wave that doubles the primitive cell. A point with * is interpolated, which is least sure for the lowest branches, and can make a real mode imaginary. At ζ = 0 the longitudinal modes have their shift for that direction.", "Wavevectors q are in the reciprocal axes of the conventional cell.", "The vibrations are calculated without spin–orbit coupling, which can shift them with such heavy atoms.", "The remaining notes are on the crystal's structure and ground state.", "r²SCAN puts the magnetic metals Cr, Fe and Co too low in energy beside many of their compounds, so one that has been made can seem unstable, most of all where that element is among its competing phases."], "caution": "The crystal's structure or ground state is in some doubt; see the notes after the results.", "structure": {"cell": {"a": 6.181, "c": 12.339}, "sites": [["Hf", "8d", 0.2431, 0.25, 0.125], ["Fe", "4a", 0, 0, 0], ["Ni", "4b", 0, 0, 0.5], ["Bi", "8d", 0.7517, 0.25, 0.125]], "relaxed_in": "r²SCAN", "starting_structure": "a calculated one from the Open Quantum Materials Database"}, "values": {"has_imaginary_modes": false, "highest_frequency_cm-1": 282, "optical_frequencies_at_gamma_cm-1": [67, 71, 73, 74, 74, 74, 77, 116, 116, 124, 124, 147, 147, 147, 148, 148, 148, 149, 167, 169, 170, 199, 199, 202, 203, 205, 205, 223, 229, 229, 250, 250, 262], "highest_longitudinal_frequency_at_gamma_cm-1": 280, "frequencies_at_zone_boundary_cm-1": {"q = (0, 0, 1)": [52, 52, 53, 53, 71, 71, 74, 74, 75, 75, 113, 113, 115, 115, 147, 147, 149, 149, 149, 149, 151, 151, 170, 170, 200, 200, 202, 202, 204, 204, 218, 218, 267, 267, 268, 268], "q = (1/2, 0, 1/2)": [58, 58, 71, 71, 72, 73, 87, 89, 107, 108, 113, 114, 117, 118, 124, 127, 139, 143, 145, 147, 149, 153, 160, 161, 201, 202, 203, 205, 207, 209, 225, 227, 242, 248, 256, 282], "q = (1/2, 1/2, 0)": [67, 67, 93, 93, 95, 95, 100, 100, 115, 115, 116, 116, 120, 120, 123, 123, 128, 128, 131, 131, 142, 142, 155, 155, 203, 203, 204, 204, 206, 206, 222, 222, 251, 251, 259, 259]}, "dispersion_cm-1": {"(ζ, 0, 0)": {"ζ = 0": [0, 0, 0, 67, 71, 73, 74, 74, 74, 77, 116, 116, 124, 125, 147, 147, 147, 148, 148, 148, 149, 167, 169, 170, 199, 199, 202, 203, 205, 211, 223, 229, 237, 250, 262, 280], "ζ = 1/2*": [51, 53, 67, 68, 72, 74, 96, 98, 108, 113, 114, 116, 118, 118, 120, 128, 130, 133, 148, 148, 150, 154, 155, 168, 201, 201, 204, 205, 206, 213, 219, 227, 243, 253, 254, 281], "ζ = 1": [52, 52, 53, 53, 71, 71, 74, 74, 75, 75, 113, 113, 115, 115, 147, 147, 149, 149, 149, 149, 151, 151, 170, 170, 200, 200, 202, 202, 204, 204, 218, 218, 267, 267, 268, 268]}, "(ζ, ζ, 0)": {"ζ = 0": [0, 0, 0, 67, 71, 73, 74, 74, 74, 77, 116, 116, 124, 125, 147, 147, 147, 148, 148, 148, 149, 167, 169, 170, 199, 199, 202, 203, 205, 211, 223, 229, 237, 250, 262, 280], "ζ = 1/4*": [40, 50, 71, 75, 83, 85, 88, 89, 89, 90, 110, 110, 122, 123, 135, 138, 140, 144, 145, 148, 150, 152, 153, 166, 200, 201, 204, 204, 206, 211, 219, 229, 246, 247, 259, 273], "ζ = 1/2": [67, 67, 93, 93, 95, 95, 100, 100, 115, 115, 116, 116, 120, 120, 123, 123, 128, 128, 131, 131, 142, 142, 155, 155, 203, 203, 204, 204, 206, 206, 222, 222, 251, 251, 259, 259]}, "(0, 0, ζ)": {"ζ = 0": [0, 0, 0, 67, 72, 73, 74, 74, 74, 77, 116, 116, 124, 124, 147, 147, 147, 148, 148, 148, 149, 167, 169, 170, 199, 199, 202, 204, 205, 205, 229, 229, 250, 250, 262, 267], "ζ = 1/2*": [29, 29, 60, 68, 68, 71, 72, 74, 74, 87, 90, 90, 139, 142, 142, 148, 148, 148, 149, 149, 149, 154, 169, 169, 199, 199, 202, 203, 204, 204, 222, 222, 260, 260, 265, 268], "ζ = 1": [52, 52, 53, 53, 71, 71, 74, 74, 75, 75, 113, 113, 115, 115, 147, 147, 149, 149, 149, 149, 151, 151, 170, 170, 200, 200, 202, 202, 204, 204, 218, 218, 267, 267, 268, 268]}}, "density_of_states": {"bin_width_cm-1": 20, "percent_of_modes": [0, 1, 3, 12, 11, 8, 12, 18, 3, 1, 17, 5, 7, 3, 0]}, "mean_frequency_cm-1": 150, "mean_frequency_by_element_cm-1": {"Hf": 121, "Fe": 232, "Ni": 196, "Bi": 115}, "debye_temperature_of_the_mean_frequency_K": 288, "widest_gap_cm-1": 29, "branch_groups": [{"branches": 24, "range_cm-1": [0, 170], "kinetic_energy_percent": {"Hf": 48, "Bi": 47}}, {"branches": 12, "range_cm-1": [199, 282], "kinetic_energy_percent": {"Fe": 46, "Ni": 44}}], "zero_point_energy_meV_per_atom": 27.9, "vibrational_free_energy_meV_per_atom": {"50 K": 27, "100 K": 23, "200 K": 2, "298 K": -30, "600 K": -172, "1000 K": -420}, "vibrational_entropy_J_per_K_mol_atoms": {"50 K": 4.0, "100 K": 12.8, "200 K": 26.7, "298 K": 36.0, "600 K": 53.0, "1000 K": 65.6}, "isochoric_heat_capacity_J_per_K_mol_atoms": {"50 K": 8.3, "100 K": 17.0, "200 K": 22.4, "298 K": 23.7, "600 K": 24.6, "1000 K": 24.8}, "isochoric_specific_heat_at_298_K_J_per_g_K": 0.16, "mean_on_site_force_constant_N_per_m": {"Hf": 169, "Fe": 184, "Ni": 137, "Bi": 186}, "rms_displacement_along_one_axis_at_298_K_Å": {"Hf": 0.067, "Fe": 0.065, "Ni": 0.07, "Bi": 0.065}, "rms_displacement_along_one_axis_at_0_K_Å": {"Hf": 0.03, "Fe": 0.038, "Ni": 0.04, "Bi": 0.028}, "rms_displacement_by_axis_at_298_K_Å": {"Hf": {"c": 0.067, "perpendicular to c": 0.067}, "Fe": {"c": 0.065, "perpendicular to c": 0.065}, "Ni": {"c": 0.071, "perpendicular to c": 0.07}, "Bi": {"c": 0.065, "perpendicular to c": 0.065}}}, "ground_state": {"method": "r²SCAN", "program": "dft", "energy_above_hull_meV_per_atom": 69, "magnetic_order": "none"}, "notes_on_the_results": {"notes": ["The zone's boundary is listed only where a wave doubles the cell. The softest mode there has 51% of its kinetic energy on Bi and 40% on Hf, and moves the atoms mostly perpendicular to c.", "The remaining notes are on the crystal's structure and ground state.", "Spin–orbit coupling narrows the gap in r²SCAN little, if at all. In our tests on such compounds of Pb, Bi or Po, that gap was typically 20 to 30% narrower than HSE06's, which may itself be too wide."]}, "run_times": {"this_property": ["r²SCAN single point (12 atoms, 256 k-points): 31 s on 4 vCPUs (AMD EPYC).", "r²SCAN single point, 47 runs: from 26 s (12 atoms, 256 k-points) to 2.5 min (24 atoms, 128 k-points) on 16 vCPUs, summing to 76 min.", "r²SCAN DFPT permittivity and Born charges with their ground state (12 atoms, 5×5×5 k-mesh, further k-points of its own for the field's response): 47 s on 16 vCPUs (AMD EPYC).", "phonopy, phonon spectrum and thermal properties from given force constants (12 atoms): 6 s on 4 vCPUs (Intel Xeon).", "phonopy, phonon density of states from given force constants (12 atoms): 3 s on 4 vCPUs (Intel Xeon).", "phonopy, phonon dispersion from given force constants (12 atoms): 1 s on 4 vCPUs (Intel Xeon).", "Together these used 20 vCPU-hours."]}}